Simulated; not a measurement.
{"formula": "Zn2VN3", "space_group": "Cmc2_1", "property": "point defect", "of": {"defect": "N vacancy", "site": ["N", "8b", 0.1524, 0.1803, 0.3869]}, "method": {"name": "DD-RSH-CAM supercell at one k-point, with the atoms held where r²SCAN left them after a search in PBEsol, and corrected for its size", "program": "VASP 6.6.1, with our DFT code for the band gap and the permittivities, and pydefect 0.10.1 for the correction", "known_error": "Seven anion vacancies' levels were 0.2 eV from measured ones on average."}, "notes": ["Charges from +3 to −1 were calculated, in a supercell of 72 atoms whose images lie 9.5 Å apart. There, at one mean-value k-point, away from Γ, VASP relaxed eleven defect structures with PBEsol, and then, with r²SCAN, the best at each charge that the defect held. A relaxation stops, often at its first step in the second functional, once it is predicted to gain under 4 meV more in the first or 8 meV in the second, and that gain is counted. One that runs out of steps may have up to 50 meV left. The size correction (after Kumagai and Oba) uses a static permittivity of 14.6 to 17.3 by axis. Of two sites it is on the one that is lowest at a charge of +3, by 1.20 eV in PBEsol. Its other charges were started only there, and on another site its levels may differ.", "VASP then ran DD-RSH-CAM on four of the defect's structures and on the perfect cell, with the atoms held. Those are the states that were stable in r²SCAN or might become so, and the hybrid hasn't tested any other charge. The valence-band top is the perfect cell's highest level, moved by r²SCAN's step from its k-point to the true top, and the gap of 2.8 eV is DD-RSH-CAM's by our DFT code. DD-RSH-CAM's share of exact exchange falls from 100% at short range to 12% at long range, which is the inverse of the crystal's electronic permittivity, and is half way between at 0.3 Å. Where a band edge is made of d levels whose shell isn't full, DD-RSH-CAM's gap can be far too wide: by 1 to 3 eV in the monoxides from MnO to NiO (Liu et al., 2020, J. Phys.: Condens. Matter 32, 015502). In our tests it is 0.7 eV too wide in TiO₂, whose shell is empty, and in LiCoO₂, whose cobalt has no moment, it is 6.5 eV where HSE06 gives 4.2.", "The remaining notes are on the crystal's structure and ground state.", "The gap in r²SCAN is typically 20 to 30% too narrow, by our tests."], "caution": "Some of these results are doubtful; see the notes after them.", "structure": {"cell": {"a": 9.475, "b": 5.555, "c": 5.225}, "sites": [["Zn", "8b", 0.1665, 0.1642, 0], ["V", "4a", 0, 0.337, 0.4885], ["N", "4a", 0, 0.3548, 0.8453], ["N", "8b", 0.1524, 0.1803, 0.3869]], "relaxed_in": "r²SCAN", "starting_structure": "a calculated one from the Materials Project"}, "values": {"host_band_gap_eV": 2.76, "transition_levels": [{"charges": "+2/+1", "above_valence_band_eV": 1.17, "below_conduction_band_eV": 1.59}, {"charges": "+1/0", "above_valence_band_eV": 1.31, "below_conduction_band_eV": 1.45}]}, "ground_state": {"method": "r²SCAN", "program": "our DFT code", "energy_above_hull_meV_per_atom": 0, "magnetic_order": "none"}, "notes_on_the_results": {"notes": ["As the Fermi level rises through the gap, the defect's charge goes from +2 to +1, then 0. (+2/+1) lies 1.17 eV above the valence-band top and 1.59 eV below the conduction-band bottom. (+1/0) lies 1.31 eV above the valence-band top and 1.45 eV below the conduction-band bottom. No negative state was found to be stable in the gap.", "Counting from the valence-band top, the study from r²SCAN's energies, in HSE06's gap of 2.3 eV, has (+3/+2) at 0.14 eV; (+2/+1) at 0.80 eV; (+1/0) at 1.75 eV. That puts (+3/+2) 2.20 eV, (+2/+1) 1.55 eV and (+1/0) 0.60 eV below HSE06's conduction-band bottom.", "At a charge of +2, with one unpaired electron and 73% of the atoms' spin on one V, its nearest V (at first 1.77 Å away) moves about 0.1 Å outwards, and its 3 nearest Zn (at first 2.02 Å away) move about 0.35 Å outwards. At a charge of +1, its nearest V (at first 1.77 Å away) moves by under 0.05 Å on average, and its 3 nearest Zn (at first 2.02 Å away) move about 0.1 Å inwards. At a charge of 0, with one unpaired electron and 80% of the atoms' spin on one V, its nearest V (at first 1.77 Å away) moves by under 0.05 Å on average, and its 3 nearest Zn (at first 2.02 Å away) move about 0.15 Å inwards.", "At a charge of +1, DD-RSH-CAM leaves a force of 1.5 eV/Å, net of any in the perfect cell, on an atom, so that state might gain up to some tenths of an eV by relaxing.", "The charge +1 is stable by only 0.07 eV, which is within this method's error, so it may not be stable at all."]}, "run_times": {"this_property": ["Our DFT code, r²SCAN DFPT permittivity and Born charges with their ground state (12 atoms, 5×5×5 k-mesh, further k-points of its own for the field's response): 53 s on 4 vCPUs (Intel Xeon Platinum 8259CL).", "Our DFT code, RPA@r²SCAN dielectric matrix at one q-point with its ground state (12 atoms, 4 k-points, 1,234 empty bands, 150 eV screening cutoff): 16 s on 16 vCPUs (AMD EPYC).", "Our DFT code, DD-RSH-CAM single point (12 atoms, 5×5×5 k-mesh): 47 s on 16 vCPUs (AMD EPYC).", "Our DFT code, DD-RSH-CAM's screened stand-in single point with band energies (12 atoms, 5×5×5 k-mesh, bands at 5 k-points): 1.8 min on 16 vCPUs (AMD EPYC).", "Our DFT code, r²SCAN single point (12 atoms, 72 k-points): 14 s on 4 vCPUs (Intel Xeon).", "Our DFT code, HSE06 single point with band energies (12 atoms, 5×5×5 k-mesh, bands at 5 k-points): 86 s on 16 vCPUs (AMD EPYC).", "Our DFT code, r²SCAN single point with band energies (12 atoms, 126 k-points, bands at 4 k-points): 11 s on 4 vCPUs (Intel Xeon 6975P-C).", "Our DFT code, r²SCAN DFPT Γ-point phonons, permittivity and Born charges with their ground state (12 atoms, 5×5×5 k-mesh, further k-points of its own for the field's response): 2.1 min on 4 vCPUs (Intel Xeon 6975P-C).", "pydefect, finite-size charge corrections, 16 runs: 2 to 4 s each on 4 vCPUs, summing to 36 s.", "Its runs, timed or not, include those on the perfect crystal, and the semilocal search for the defect's structures."]}}